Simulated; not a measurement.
{"formula": "RbSr(CO3)F", "space_group": "P-6m2", "property": "effective masses", "method": {"name": "r²SCAN without spin–orbit coupling or phonons, as the bare bands' conductivity masses, averaged over each edge's carriers at 300 K", "program": "The DFT code and BoltzTraP2 26.3.1", "known_error": "In our tests against HSE06 with spin–orbit coupling, r²SCAN's mean masses were 8% off for the electrons of 12 semiconductors and 13% off for the holes of nine, which were mostly too light."}, "notes": ["A carrier's mass is the harmonic mean over directions.", "The distance to the next band is the least at one k-point, among the states within 0.1 eV of the edge.", "Values are capped at 50 mₑ. A heavier mass is only rough, and the interpolation's noise can make it far too light.", "The remaining notes are on the crystal's structure and ground state.", "The gap in r²SCAN is typically 20 to 30% too narrow, by our tests."], "structure": {"cell": {"a": 5.291, "c": 4.794}, "sites": [["Rb", "1a", 0, 0, 0], ["Sr", "1d", "1/3", "2/3", 0.5], ["C", "1f", "2/3", "1/3", 0.5], ["O", "3k", 0.8073, 0.1927, 0.5], ["F", "1c", "1/3", "2/3", 0]], "relaxed_in": "r²SCAN", "starting_structure": "a measured one from the Crystallography Open Database"}, "values": {"electron_mass_mₑ": 0.58, "electron_masses_by_direction_mₑ": {"in the ab plane": 0.6, "along c": 0.55}, "electron_density_of_states_mass_mₑ": 0.58, "effective_density_of_conduction_states_at_300_K_per_cm3": 1.1e+19, "conduction_bottom_at": "Γ", "distance_to_the_next_conduction_band_eV": 1.85, "hole_mass_mₑ": 2.2, "hole_masses_by_direction_mₑ": {"in the ab plane": 1.5, "along c": "over 50"}, "hole_density_of_states_mass_mₑ": 5.2, "effective_density_of_valence_states_at_300_K_per_cm3": 3e+20, "valence_top_at": "A", "distance_to_the_next_valence_band_eV": 1.17}, "ground_state": {"method": "r²SCAN", "program": "dft", "energy_above_hull_meV_per_atom": 0, "magnetic_order": "none"}, "notes_on_the_results": {"notes": ["The valence band comes within 0.02 eV of its top at Γ too.", "Holes, whose edge lies at A: 1.46 mₑ in the ab plane and 17000 along c, with a harmonic mean of 2.19. Their band comes within 0.02 eV of that edge at Γ, where the gap counts as direct. Their density-of-states mass, with all bands and valleys, is 5.21 mₑ. At the edge's own wavevector, the next band lies 1.26 eV lower. Among the states within 0.1 eV of the edge, that vertical distance falls to about 1.17 eV."]}, "run_times": {"this_property": ["r²SCAN single point with band energies, 3 runs (7 atoms, 5×5×5 k-mesh): from 9 s (bands at 28 k-points) to 13 s (bands at 82 k-points) on 4 vCPUs (AMD EPYC), summing to 33 s.", "r²SCAN single point with band energies, 2 runs (7 atoms, 5×5×5 k-mesh, bands at 320 k-points): 8 s each on 16 vCPUs (AMD EPYC).", "BoltzTraP2, band interpolation and Boltzmann transport (7 atoms, 2 bands, 128 irreducible k-points): 6 s on 4 vCPUs (AMD EPYC).", "Together these used 6.9 vCPU-minutes."]}}